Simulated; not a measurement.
{"formula": "TiSnO3", "space_group": "R-3", "property": "point defect", "of": {"defect": "interstitial O"}, "method": {"name": "r²SCAN+rVV10 supercell at one k-point, searched from several starting structures in PBEsol, corrected for its size, and set against HSE06's band edges", "program": "VASP 6.6.1, with our DFT code for the band edges and the permittivity, and pydefect 0.10.1 for the correction"}, "notes": ["Charges from 0 to −2 were calculated, in a supercell of 60 atoms whose images lie 10.1 Å apart. There, at one mean-value k-point, away from Γ, VASP relaxed seven defect structures with PBEsol, and then, with r²SCAN+rVV10, the best at each charge that the defect held. A relaxation stops, often at its first step in the second functional, once it is predicted to gain under 4 meV more in the first or 8 meV in the second, and that gain is counted. One that runs out of steps may have up to 50 meV left. The size correction (after Kumagai and Oba) uses a static permittivity of 10 to 30 by axis.", "Each charge's spin was chosen at a k-point that splits degenerate levels, and in PBEsol unless another came close there, so a higher one may be the true one. Only its likeliest places were calculated, so a lower one may have been missed. Only the nearest neighbours are listed, so longer bonds may be left out.", "The remaining notes are on the crystal's structure and ground state.", "The gap in r²SCAN+rVV10 is typically 20 to 30% too narrow, by our tests."], "structure": {"cell": {"a": 5.061, "c": 20.541}, "sites": [["Ti", "6c", 0, 0, 0.1701], ["Sn", "6c", 0, 0, 0.393], ["O", "18f", 0.0012, 0.3554, 0.5519]], "relaxed_in": "r²SCAN+rVV10", "starting_structure": "a calculated one from the Materials Project"}, "values": {"host_band_gap_eV": 1.89, "stable_charges": [0, -2], "further_charges_may_be_stable": true, "transition_levels": [{"charges": "0/-2", "above_valence_band_eV": 0.87, "below_conduction_band_eV": 1.02}], "formation_energy_with_fermi_level_at_valence_band_top_eV": {"0": 1.88, "-1": 3.0, "-2": 3.62}, "formation_energy_with_fermi_level_in_mid_gap_eV": 1.73, "growth_for_these_energies": {"favours_the_defect": "most", "chemical_potentials_from_elements_at_0_K_eV": {"O": -2.93}, "in_equilibrium_with": ["the phases into which the crystal would decompose, in its place", "elemental Sn", "solid SnO₂ from the Materials Project"]}, "capture_of_a_carrier": {"charge_before": -1, "captures": "hole", "zero_phonon_line_eV": 1.12, "relaxation_energy_eV": 0.97, "mean_phonon_energy_meV": 41, "huang_rhys_factor": 23.6, "classical_barrier_to_nonradiative_capture_eV": 0.01, "emission_peak_if_radiative_eV": null, "emission_width_at_300_K_eV": null}}, "ground_state": {"method": "r²SCAN+rVV10", "program": "our DFT code", "energy_above_hull_meV_per_atom": 27, "magnetic_order": "none"}, "notes_on_the_results": {"notes": ["Aligned by the mean electrostatic potential, HSE06's valence-band top lies 0.17 eV below r²SCAN+rVV10's, and its conduction-band bottom 0.53 eV above r²SCAN+rVV10's, whose gap is 1.19 eV with the supercell's settings. These values leave out spin–orbit coupling, which hardly changes the ground state's gap. Unless it is said below, a deep level stays put while those edges move, so its depth changes by that edge's shift.", "The level (0/−2) takes more than one electron at once (negative U), and there the charge −1 lies 0.25 eV higher.", "At a charge of −2, it has 3 Sn at 2.14 to 2.26 Å and 1 O at 2.58 Å, and one Sn atom has moved 0.7 Å towards it. At a charge of 0, it has 2 Sn at 1.93 to 2.20 Å.", "These energies put the crystal 27 meV per atom above its competing phases of other formulas, which is within the functional's error, so it is taken as level with them, which narrows the chemical potentials' range or fixes them. From its element at 0 K, whatever else that would form, it costs 2.93 eV less.", "At a charge of −1 the defect can capture a hole from the valence-band top, which frees 1.12 eV. The atoms then move, by 4.6 amu^½ Å in mass-weighted distance, and give 0.97 eV to phonons, so the emission peaks at 0.15 eV. Of that relaxation, 0.19 eV is the correction for the cell's size, mostly for the ions' polarisation beyond it. The motion and its forces are only those within the cell. By the forces that set off that motion, the phonons' mean energy is 41 meV, and so the Huang–Rhys factor is 24. That makes the band 0.47 eV wide at half its height in the cold, and 0.58 eV at 300 K. The two states' parabolas cross 0.01 eV up, which is the classical barrier to capture without light. Any error in HSE06's gap passes into these energies. This capture is at the level (0/−1), 1.12 eV above the valence-band top and 0.77 eV below the conduction-band bottom. That isn't among the levels above, since the state at a charge of −1 misses being stable by 0.25 eV where it comes nearest. In that state, with one unpaired electron and 52% of the atoms' spin on one Sn and one O, it has 3 Sn at 2.03 to 2.45 Å. Stiff modes rule the phonons' mean energy, so the Huang–Rhys factor is a lower bound. By these energies so much of what the capture frees goes to phonons that it would hardly give light, so its peak and width are only for information. In our tests in GaN, this method's emission peaks were 0.15 to 0.9 eV too low.", "No run was made at a positive charge, since the search stops where PBEsol shows no level of the defect's own for more holes, so such a state isn't ruled out.", "O₂ is taken as no richer than at 1000 K and 1 bar, and all else is at 0 K. With the Fermi level less than 0.08 eV below the conduction-band bottom its energy is below zero, so it would form until it had pushed the Fermi level back."], "on_the_method": {"known_error": "This sort of defect wasn't checked systematically, but donors' levels deeper than 0.1 eV were 0.4 eV from measured ones on average, and anion vacancies' 0.6 eV; formation energies were 0.5 eV off for Schottky and Frenkel pairs, nearly all in halides, and a like calculation of neutral oxygen vacancies was 0.8 eV off."}}, "run_times": {"this_property": ["Our DFT code, r²SCAN single point, 2 runs (10 atoms): 6 s (81 k-points) and 10 s (256 k-points) on 4 vCPUs (AMD EPYC).", "Our DFT code, r²SCAN single point with band energies, 3 runs (10 atoms, 81 k-points): from 8 s (bands at 33 k-points) to 10 s (bands at 69 k-points) on 4 vCPUs (AMD EPYC), summing to 26 s.", "Our DFT code, HSE06 single point with band energies (10 atoms, 108 k-points, bands at 2 k-points): 52 s on 16 vCPUs (Intel Xeon).", "Our DFT code, r²SCAN single point with band energies (10 atoms, 196 k-points, bands at 4 k-points): 5 s on 4 vCPUs (AMD EPYC 9R45).", "Our DFT code, r²SCAN DFPT Γ-point phonons, permittivity and Born charges with their ground state (10 atoms, 108 k-points, further k-points of its own for the field's response): 67 s on 4 vCPUs (Intel Xeon 6975P-C).", "pydefect, finite-size charge corrections, 12 runs: 2 to 4 s each on 4 vCPUs, summing to 31 s.", "Its runs, timed or not, include those on the perfect crystal, and any on an element, but not those behind its hull of competing phases."]}}